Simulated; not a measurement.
{"formula": "SbSiSe3", "space_group": "R-3", "property": "relaxed structure and formation energy", "method": {"name": "r²SCAN+rVV10", "program": "dft", "known_error": "On layered crystals in our tests, it missed measured formation enthalpies by 0.08 eV per atom and volumes by 1.9% on average. Its competing phases and elements may have used one too. Put on one zero, their energies agreed within 0.13 meV per atom in nine of ten, but about one magnetic run in fifty ended in another state."}, "notes": ["A learned potential took the relaxation's first steps, and DFT finished it. No distortion of lower symmetry was looked for, except any that an order of spins or orbitals brings, so the crystal may be unstable against one.", "The values with spin–orbit coupling rest on a further run, with no atom moved. All the others leave it out.", "The hull is built from a list of measured and predicted phases of these elements, in the same method. Most of those were relaxed by a learned potential and then loosely by DFT, which in a few left the potential's cell as it was.", "The formation energy is relative to rhombohedral Sb, diamond Si and trigonal Se.", "Our list of phases has no other structure of this formula, so none was compared.", "Without spin–orbit coupling, a narrow gap in r²SCAN+rVV10 of a compound of Sb, Te, Hg or Tl can be too wide as well as too narrow."], "values": {"formation_energy_eV_per_atom": -0.375, "energy_above_hull_meV_per_atom": 24, "cohesive_energy_eV_per_atom": 3.52, "band_gap_eV": 0.73, "gap_is_direct": true, "least_direct_gap_eV": 0.73, "density_g_per_cm3": 4.86, "volume_Å3_per_atom": 26.41, "magnetic_order": "none", "formation_energy_with_spin_orbit_eV_per_atom": -0.369, "band_gap_with_spin_orbit_eV": 0.65, "least_direct_gap_with_spin_orbit_eV": 0.65, "dimensions_of_bonding": 2, "is_polar": false, "nearest_neighbours_Å": {"Si–Si": 2.28, "Si–Se": 2.29, "Sb–Se": 2.91}, "neighbours": {"Sb": "6 Se (3 at 2.91 and 3 at 2.92 Å) [SbSe₆ octahedron, angles 84 to 97°]", "Si": "1 Si at 2.28 Å and 3 Se at 2.29 Å [SiSe₃, with angles of 111°]", "Se": "1 Si at 2.29 Å and 2 Sb at 2.91 and 2.92 Å"}, "shortest_distances_of_other_pairs_Å": {"Sb–Sb": 3.87}, "lowest_mixture_of_other_formulas": [{"formula": "SiSe2", "space_group": "P2_1/c", "share_of_atoms": 0.6, "formation_energy_eV_per_atom": -0.504, "structure_is_by_analogy": true}, {"formula": "Sb2Se3", "space_group": "Pnma", "share_of_atoms": 0.333, "formation_energy_eV_per_atom": -0.289, "structure_is_from": "the Materials Project"}, {"formula": "Sb", "share_of_atoms": 0.067}], "energy_above_that_mixture_meV_per_atom": 24}, "structure": {"cell": {"a": 6.701, "c": 20.375}, "sites": [["Sb", "6c", 0, 0, 0.1663], ["Si", "6c", 0, 0, 0.4439], ["Se", "18f", 0.0004, 0.3259, 0.5902]], "relaxed_in": "r²SCAN+rVV10", "before_relaxation": {"source": "a guess, made by putting other elements into a known structure and scaling its cell", "space_group": "R-3", "cell": {"a": 6.823, "c": 21.021}, "sites": [["Sb", "6c", 0, 0, 0.1668], ["Si", "6c", 0, 0, 0.4482], ["Se", "18f", 0.0003, 0.3321, 0.5879]]}}, "notes_on_the_results": {"notes": ["Through its 6 Se, Sb shares edges with 3 Sb, and corners with 6 Si. Through its 3 Se, Si shares corners with 6 Sb.", "The strongest bonds, judged by their lengths, form layers, and the shortest contact between those is Se–Se at 3.81 Å.", "The SiSe₂ in the mixture lies 15 meV per atom below a measured form, which is in space group Ibam (COD 2107125).", "No moments survive from a start with parallel spins.", "The band gap is direct, at the zone-boundary point k = (0, 0, 1.5). Here k is in the reciprocal axes of the conventional cell."]}, "run_times": {"relaxation_and_ground_state": ["The learned potential PET-MAD, first guess at the structure, which DFT may not use (10 atoms): 15 s on 4 vCPUs (AMD EPYC).", "r²SCAN+rVV10 single point, 2 runs (10 atoms): 5 s (4×4×4 k-mesh) and 11 s (50 k-points, spin-polarised) on 4 vCPUs (AMD EPYC).", "r²SCAN+rVV10 relaxation, 2 runs (10 atoms): 8 s (196 k-points, 2 steps) and 12 s (81 k-points, 9 steps) on 16 vCPUs (AMD EPYC).", "r²SCAN+rVV10 single point with band energies (10 atoms, 98 k-points, bands at 90 k-points): 9 s on 16 vCPUs (AMD EPYC).", "r²SCAN+rVV10 single point with band energies (10 atoms, 98 k-points, bands at 26 k-points): 9 s on 4 vCPUs (AMD EPYC).", "r²SCAN+rVV10+SOC single point with band energies (10 atoms, 4×4×4 k-mesh, bands at 10 k-points): 11 s on 16 vCPUs (AMD EPYC).", "Together these used 13 vCPU-minutes."]}}